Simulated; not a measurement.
{"formula": "Bi2InNbO7", "space_group": "Imma", "property": "electronic permittivity and Born charges", "method": {"name": "HSE06 perturbation theory, with the ions held, on the structure from r²SCAN", "program": "dft", "known_error": "In our tests of HSE06 on 19 crystals without moments, the electronic permittivity was typically 2% from the measured one, and at worst 35% too low."}, "notes": ["The indices and the reflectance, at normal incidence, hold well below the gap and above the vibrations, and the polarisability is by Clausius and Mossotti's relation. A single permittivity is a mean over directions, and the single index and the reflectance follow from the mean electronic permittivity. The principal indices are listed lowest first, and the birefringence is their spread.", "Tensors have x along a and y in the plane of a and b, and a Born tensor is that of the atom at its site's listed position, with a row for each direction of the field. An element's sites are numbered in the structure's order.", "The values leave out spin–orbit coupling.", "The remaining notes are on the crystal's structure and ground state.", "The gap of an oxide of Zn, Cd, In or tetravalent Sn in r²SCAN is often half the real one.", "With spin–orbit coupling a gap in r²SCAN is usually too narrow, so it needn't be nearer the real one than the gap without."], "caution": "Some of these results are doubtful; see the notes after them.", "structure": {"cell": {"a": 7.479, "b": 7.578, "c": 10.682}, "sites": [["Bi", "4a", 0, 0, 0], ["Bi", "4c", 0.25, 0.25, 0.25], ["In", "4d", 0.25, 0.25, 0.75], ["Nb", "4b", 0, 0, 0.5], ["O", "4e", 0, 0.25, 0.1295], ["O", "4e", 0, 0.25, 0.4518], ["O", "4e", 0, 0.25, 0.8492], ["O", "16j", 0.1955, 0.0259, 0.6256]], "relaxed_in": "r²SCAN", "starting_structure": "a calculated one from the Materials Project"}, "values": {"electronic_permittivity": 5.85, "refractive_index": 2.42, "principal_refractive_indices": [2.385, 2.415, 2.457], "birefringence": 0.072, "reflectance_below_the_gap": 0.172, "electronic_polarisability_Å3_per_formula_unit": 22.3, "electronic_permittivity_tensor": [[6.04, 0, 0], [0, 5.83, 0], [0, 0, 5.69]], "born_charges_e": [{"site": "Bi1", "mean": 4.98, "tensor": [[4.76, 0, 0], [0, 5.67, 0.16], [0, 0.44, 4.53]]}, {"site": "Bi2", "mean": 5.09, "tensor": [[4.95, 0, 0.83], [0, 4.96, 0], [0.88, 0, 5.38]]}, {"site": "In", "mean": 3.72, "tensor": [[3.23, 0, -0.1], [0, 3.98, 0], [-0.67, 0, 3.94]]}, {"site": "Nb", "mean": 8.26, "tensor": [[9.3, 0, 0], [0, 8.17, -2.39], [0, -0.63, 7.32]]}, {"site": "O1", "mean": -3.23, "tensor": [[-3.53, 0, 0], [0, -2.95, 0], [0, 0, -3.2]]}, {"site": "O2", "mean": -3.45, "tensor": [[-1.78, 0, 0], [0, -6.38, 0], [0, 0, -2.19]]}, {"site": "O3", "mean": -2.61, "tensor": [[-2.13, 0, 0], [0, -3.03, 0], [0, 0, -2.68]]}, {"site": "O4", "mean": -3.19, "tensor": [[-3.7, 0.07, -1.17], [0.05, -2.6, 0.33], [-1.0, 0.24, -3.27]]}]}, "ground_state": {"method": "r²SCAN", "program": "dft", "energy_above_hull_meV_per_atom": 58, "magnetic_order": "none"}, "notes_on_the_results": {"notes": ["The structure's stability wasn't tested in HSE06. In r²SCAN a vibration at Γ is imaginary, at 157i cm⁻¹."]}, "run_times": {"this_property": ["HSE06 single point (22 atoms, 16 k-points): 21 s on 16 vCPUs (Intel Xeon).", "HSE06 DFPT permittivity and Born charges with their ground state (22 atoms, 16 k-points, further k-points of its own for the field's response): 5.3 min on 16 vCPUs (Intel Xeon).", "Together these used 91 vCPU-minutes."]}}